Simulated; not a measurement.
{"formula": "SrMn2O4", "space_group": "Pmmn", "property": "refractive index and optical absorption", "method": {"name": "r²SCAN+U by independent particles, moved to HSE06's gap, without excitons, local fields, phonons or spin–orbit coupling", "program": "dft", "known_error": "We have no test on magnets, and in our tests on 54 other crystals with direct gaps over 1.2 eV, it missed the refractive index measured below the gap by 3% on average."}, "notes": ["In a magnet one shift for all transitions is crude, and those within an ion's own shell, which colour many such crystals, are missing. Its magnetic order, with its orbitals, has less symmetry than the given structure, and so adds to any difference between polarisations. Domains, or warmth, would average that part out.", "The onsets share the error of HSE06's gap. In our tests on 44 magnetic insulators of 3d metals, HSE06 missed the measured gap, mostly an edge of absorption, by 0.7 eV on average, and was usually too wide.", "Coordinates of k are in the reciprocal axes of the conventional cell.", "The remaining notes are on the crystal's structure and ground state.", "In our tests on oxides, the gap in r²SCAN with a U missed measured ones by 0.5 eV on average, and was about as often too wide as too narrow.", "r²SCAN+U can choose the wrong magnetic order, or give one to a crystal that really has none."], "caution": "The crystal's structure or ground state is in some doubt; see the notes after the results.", "values": {"refractive_index_at_long_wavelengths": 1.97, "electronic_permittivity": 3.89, "refractive_index_at_589_nm": 2.02, "refractive_index_at_589_nm_by_polarisation": {"along a": 2.17, "along b": 1.98, "along c": 1.91}, "birefringence_at_long_wavelengths": 0.233, "birefringence_at_589_nm": 0.261, "abbe_number": 26, "onset_of_direct_absorption_at_1_per_μm_eV": 3.6, "onset_above_band_gap_eV": 0.03, "onset_of_direct_absorption_at_10_per_μm_eV": 5.11, "direct_absorption_at_589_nm_per_μm": 0, "efficiency_of_an_ideal_solar_cell_0.5_μm_thick_by_direct_absorption_percent": 0.8}, "structure": {"origin_choice": 2, "cell": {"a": 5.649, "b": 11.562, "c": 5.702}, "sites": [["Sr", "2a", 0.25, 0.25, 0.1733], ["Sr", "2b", 0.25, 0.75, 0.3928], ["Mn", "4c", 0, 0, 0], ["Mn", "4e", 0.25, 0.0099, 0.5227], ["O", "4e", 0.25, 0.0941, 0.8715], ["O", "4e", 0.25, 0.5905, 0.1235], ["O", "8g", 0.0012, 0.5983, 0.6166]], "relaxed_in": "r²SCAN+U (U = 1.7 eV on Mn)", "starting_structure": "a guess, made by putting other elements into another crystal's structure, and relaxing or resizing it with learned potentials"}, "ground_state": {"method": "r²SCAN+U", "program": "dft", "energy_above_hull_meV_per_atom": 9, "magnetic_order": "antiferromagnetic"}, "notes_on_the_results": {"notes": ["Every transition is moved up by 1.46 eV, which makes the least direct gap 3.58 eV, as in HSE06. That is also its band gap, to within 0.02 eV.", "The transition across r²SCAN+U's least direct gap, at the zone-boundary point k = (0.5, 0, 0), is weak: its Kane energy 2|p|²/m is 0.05 eV, as a mean over polarisations (0.01 along a, 0.06 along b and 0.06 along c). That is summed over the 2 transitions within about 0.03 eV of the lowest. The first transition at that point whose mean Kane energy is 1 eV or more lies 1.89 eV higher.", "The polarisations' onsets lie close together: their spread, from where one reaches 1 per μm to where all do, is 0.08 eV.", "Up to 11 eV, the mean ε₂, smoothed by 0.1 eV, has peaks of 5.1 at 5.7 eV, 5.2 at 7.8 eV and 3.0 at 10.2 eV.", "The remaining notes are on the crystal's structure and ground state.", "In its magnetic order, a distortion shifts atoms by up to 0.09 Å, which is averaged out in the structure that is given."]}, "run_times": {"this_property": ["HSE06 single point with band energies (28 atoms, 18 k-points, bands at 7 k-points, spin-polarised): 61 s on 16 vCPUs (AMD EPYC).", "r²SCAN+U single point with independent-particle optics (28 atoms, 120 k-points, 60-point k-mesh for the optics, 270 bands, k·p interpolation between the k-points, spin-polarised): 3.4 min on 16 vCPUs (AMD EPYC).", "r²SCAN+U single point with independent-particle optics (28 atoms, 120 k-points, 1 k-point for the optics, 100 empty bands, spin-polarised): 2.5 min on 16 vCPUs (AMD EPYC).", "Together these used 1.9 vCPU-hours."]}}